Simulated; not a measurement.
{"series": "exchange with a surface group, as the reaction changes (crystal: Si; face: (110); cover of the other sites: H; at a surface Si atom)", "what_changes": "the reaction", "about": "These values are gathered from the members' own records, and the series may have further members that aren't given here. A pair of members is compared in the methods that have both. The methods disagree on it if two put it in opposite orders, each by more than any stated margin, and it's otherwise too close to tell if one is within that margin. Signs are counted likewise. A percentage is null where the mean size is within the margin. Agreement between methods doesn't show that they're right.", "quantities": [{"quantity": "the barrier from the lowest earlier minimum on the surface to the saddle, in eV", "methods_and_checks": [{"for": ["Ga(CH₃)₃(g) + H* → Ga(CH₃)₂* + CH₄(g)", "GeCl₄(g) + H* → GeCl₃* + HCl(g)", "GeH₃SiH₃(g) + H* → GeH₃* + SiH₄(g)", "GeH₃SiH₃(g) + H* → SiH₃* + GeH₄(g)", "SiH₃CH₃(g) + H* → SiH₂CH₃* + H₂(g)"], "about": "Plane-wave PAW DFT on slabs in VASP 6.6.1, with no zero-point terms. A learned potential proposed the structures, r²SCAN+rVV10 converged them, and any other method is a single point on those. This sort of step hasn't been checked against measurements. Where 17 of our saddles' energies from the gas were set against experiments, mostly for small molecules on silicon and metals, r²SCAN+rVV10 was off by 0.38 eV on average (70% of their mean size), and too low in 16. On the same structures the error was 0.30 eV (55%) in rev-vdW-DF2, 0.28 eV (51%) in RPBE. These checks, and any counts of repeated searches, are from calculations in our DFT code, another code. On our DFT code's structures for 81 cases, VASP's barriers and energies differed from that code's by a mean 0.016 eV in r²SCAN+rVV10 (1.4% of their mean size), by 0.009 eV or less in HSE06-D3(BJ) and RPBE (under 1%), and by 0.031 eV in rev-vdW-DF2 (3%). In the 38 quickest of 64 cases that were repeated whole, r²SCAN+rVV10's values differed by a median 0.013 eV (1%). But three of those searches ended with another path or site, and had values up to fourfold, or 1.5 eV, apart. RPBE has no dispersion term, so can put a state that dispersion binds, as it does a large adsorbed molecule, far too high. The methods' agreement is therefore also counted without it. A value “on a cluster” is a hybrid's on the slab, corrected to the named method on a cluster that is cut from it, and so isn't independent of that hybrid's."}, {"for": ["Si(SiH₃)₄(g) + H* → Si(SiH₃)₃* + SiH₄(g)", "Si₂Cl₆(g) + H* → SiCl₃* + SiHCl₃(g)"], "about": "Plane-wave PAW DFT on slabs in VASP 6.6.1, with no zero-point terms. A learned potential proposed the structures, r²SCAN+rVV10 converged them, and any other method is a single point on those. This sort of step hasn't been checked against measurements. Where 17 of our saddles' energies from the gas were set against experiments, mostly for small molecules on silicon and metals, r²SCAN+rVV10 was off by 0.38 eV on average (70% of their mean size), and too low in 16. On the same structures the error was 0.30 eV (55%) in rev-vdW-DF2, 0.28 eV (51%) in RPBE. These checks, and any counts of repeated searches, are from calculations in our DFT code, another code. On our DFT code's structures for 81 cases, VASP's barriers and energies differed from that code's by a mean 0.016 eV in r²SCAN+rVV10 (1.4% of their mean size), by 0.009 eV or less in HSE06-D3(BJ) and RPBE (under 1%), and by 0.031 eV in rev-vdW-DF2 (3%). In the 38 quickest of 64 cases that were repeated whole, r²SCAN+rVV10's values differed by a median 0.013 eV (1%). But three of those searches ended with another path or site, and had values up to fourfold, or 1.5 eV, apart. RPBE has no dispersion term, so can put a state that dispersion binds, as it does a large adsorbed molecule, far too high. The methods' agreement is therefore also counted without it."}], "members": [{"member": "Ga(CH₃)₃(g) + H* → Ga(CH₃)₂* + CH₄(g)", "r²SCAN+rVV10": 1.23, "CCSD(T) on a cluster": 1.53, "HSE06-D3(BJ)": 1.3, "rev-vdW-DF2": 1.21, "RPBE": 1.43, "ωB97M-V on a cluster": 1.58}, {"member": "GeCl₄(g) + H* → GeCl₃* + HCl(g)", "r²SCAN+rVV10": 2.35, "CCSD(T) on a cluster": 2.74, "HSE06-D3(BJ)": 2.36, "rev-vdW-DF2": 2.14, "RPBE": 2.72, "ωB97M-V on a cluster": 2.68}, {"member": "GeH₃SiH₃(g) + H* → GeH₃* + SiH₄(g)", "note": "Only a part of the step has a saddle."}, {"member": "GeH₃SiH₃(g) + H* → SiH₃* + GeH₄(g)", "r²SCAN+rVV10": 1.97, "CCSD(T) on a cluster": 2.13, "HSE06-D3(BJ)": 1.96, "rev-vdW-DF2": 1.81, "RPBE": 1.8, "ωB97M-V on a cluster": 2.01}, {"member": "Si(SiH₃)₄(g) + H* → Si(SiH₃)₃* + SiH₄(g)", "note": "No path was found."}, {"member": "SiH₃CH₃(g) + H* → SiH₂CH₃* + H₂(g)", "note": "Its own record lists a doubt.", "r²SCAN+rVV10": 2.54, "CCSD(T) on a cluster": 2.75, "HSE06-D3(BJ)": 2.57, "rev-vdW-DF2": 2.4, "RPBE": 2.46, "ωB97M-V on a cluster": 2.7}, {"member": "Si₂Cl₆(g) + H* → SiCl₃* + SiHCl₃(g)", "note": "No path was found."}], "agreement": {"margin": 0.03, "all methods but CCSD(T) on a cluster and RPBE and ωB97M-V on a cluster": {"on_each_member's_sign": {"agree": 4, "disagree": 0}, "on_each_pair's_order": {"agree": 6, "disagree": 0}}, "all methods": {"on_each_member's_sign": {"agree": 4, "disagree": 0}, "on_each_pair's_order": {"agree": 5, "disagree": 1}}, "HSE06-D3(BJ) against r²SCAN+rVV10": {"on_each_member's_sign": {"agree": 4, "disagree": 0}, "on_each_pair's_order": {"agree": 6, "disagree": 0}, "mean_difference": 0.025, "mean_absolute_difference_as_percent_of_the_mean_size": 1.5, "mean_absolute_difference_in_changes_between_members_as_percent_of_their_mean_size": 6.0}, "rev-vdW-DF2 against r²SCAN+rVV10": {"on_each_member's_sign": {"agree": 4, "disagree": 0}, "on_each_pair's_order": {"agree": 6, "disagree": 0}, "mean_difference": -0.133, "mean_absolute_difference_as_percent_of_the_mean_size": 6.6, "mean_absolute_difference_in_changes_between_members_as_percent_of_their_mean_size": 13.7}, "CCSD(T) on a cluster against r²SCAN+rVV10": {"on_each_member's_sign": {"agree": 4, "disagree": 0}, "on_each_pair's_order": {"agree": 5, "disagree": 0, "too_close_to_tell": 1}, "mean_difference": 0.265, "mean_absolute_difference_as_percent_of_the_mean_size": 13.1, "mean_absolute_difference_in_changes_between_members_as_percent_of_their_mean_size": 18.1}, "RPBE against r²SCAN+rVV10": {"on_each_member's_sign": {"agree": 4, "disagree": 0}, "on_each_pair's_order": {"agree": 5, "disagree": 1}, "mean_difference": 0.08, "mean_absolute_difference_as_percent_of_the_mean_size": 10.1, "mean_absolute_difference_in_changes_between_members_as_percent_of_their_mean_size": 44.1}, "ωB97M-V on a cluster against r²SCAN+rVV10": {"on_each_member's_sign": {"agree": 4, "disagree": 0}, "on_each_pair's_order": {"agree": 5, "disagree": 0, "too_close_to_tell": 1}, "mean_difference": 0.22, "mean_absolute_difference_as_percent_of_the_mean_size": 10.9, "mean_absolute_difference_in_changes_between_members_as_percent_of_their_mean_size": 25.5}}}, {"quantity": "the largest rise on the whole way from the reactants to the products, any desorption included, in eV", "methods_and_checks": [{"for": ["Ga(CH₃)₃(g) + H* → Ga(CH₃)₂* + CH₄(g)", "GeCl₄(g) + H* → GeCl₃* + HCl(g)", "GeH₃SiH₃(g) + H* → GeH₃* + SiH₄(g)", "GeH₃SiH₃(g) + H* → SiH₃* + GeH₄(g)", "SiH₃CH₃(g) + H* → SiH₂CH₃* + H₂(g)"], "about": "Plane-wave PAW DFT on slabs in VASP 6.6.1, with no zero-point terms. A learned potential proposed the structures, r²SCAN+rVV10 converged them, and any other method is a single point on those. This sort of step hasn't been checked against measurements. Where 17 of our saddles' energies from the gas were set against experiments, mostly for small molecules on silicon and metals, r²SCAN+rVV10 was off by 0.38 eV on average (70% of their mean size), and too low in 16. On the same structures the error was 0.30 eV (55%) in rev-vdW-DF2, 0.28 eV (51%) in RPBE. These checks, and any counts of repeated searches, are from calculations in our DFT code, another code. On our DFT code's structures for 81 cases, VASP's barriers and energies differed from that code's by a mean 0.016 eV in r²SCAN+rVV10 (1.4% of their mean size), by 0.009 eV or less in HSE06-D3(BJ) and RPBE (under 1%), and by 0.031 eV in rev-vdW-DF2 (3%). In the 38 quickest of 64 cases that were repeated whole, r²SCAN+rVV10's values differed by a median 0.013 eV (1%). But three of those searches ended with another path or site, and had values up to fourfold, or 1.5 eV, apart. RPBE has no dispersion term, so can put a state that dispersion binds, as it does a large adsorbed molecule, far too high. The methods' agreement is therefore also counted without it. A value “on a cluster” is a hybrid's on the slab, corrected to the named method on a cluster that is cut from it, and so isn't independent of that hybrid's."}, {"for": ["Si(SiH₃)₄(g) + H* → Si(SiH₃)₃* + SiH₄(g)", "Si₂Cl₆(g) + H* → SiCl₃* + SiHCl₃(g)"], "about": "Plane-wave PAW DFT on slabs in VASP 6.6.1, with no zero-point terms. A learned potential proposed the structures, r²SCAN+rVV10 converged them, and any other method is a single point on those. This sort of step hasn't been checked against measurements. Where 17 of our saddles' energies from the gas were set against experiments, mostly for small molecules on silicon and metals, r²SCAN+rVV10 was off by 0.38 eV on average (70% of their mean size), and too low in 16. On the same structures the error was 0.30 eV (55%) in rev-vdW-DF2, 0.28 eV (51%) in RPBE. These checks, and any counts of repeated searches, are from calculations in our DFT code, another code. On our DFT code's structures for 81 cases, VASP's barriers and energies differed from that code's by a mean 0.016 eV in r²SCAN+rVV10 (1.4% of their mean size), by 0.009 eV or less in HSE06-D3(BJ) and RPBE (under 1%), and by 0.031 eV in rev-vdW-DF2 (3%). In the 38 quickest of 64 cases that were repeated whole, r²SCAN+rVV10's values differed by a median 0.013 eV (1%). But three of those searches ended with another path or site, and had values up to fourfold, or 1.5 eV, apart. RPBE has no dispersion term, so can put a state that dispersion binds, as it does a large adsorbed molecule, far too high. The methods' agreement is therefore also counted without it."}], "members": [{"member": "Ga(CH₃)₃(g) + H* → Ga(CH₃)₂* + CH₄(g)", "r²SCAN+rVV10": 1.23, "CCSD(T) on a cluster": 1.53, "HSE06-D3(BJ)": 1.3, "rev-vdW-DF2": 1.21, "RPBE": 1.67, "ωB97M-V on a cluster": 1.58}, {"member": "GeCl₄(g) + H* → GeCl₃* + HCl(g)", "r²SCAN+rVV10": 2.35, "CCSD(T) on a cluster": 2.74, "HSE06-D3(BJ)": 2.36, "rev-vdW-DF2": 2.14, "RPBE": 2.9, "ωB97M-V on a cluster": 2.68}, {"member": "GeH₃SiH₃(g) + H* → GeH₃* + SiH₄(g)", "note": "Its own record lists a doubt. One of its bonds parts where no saddle was located, so its value may be too low.", "r²SCAN+rVV10": 1.45, "CCSD(T) on a cluster": 1.58, "HSE06-D3(BJ)": 1.5, "rev-vdW-DF2": 1.36, "RPBE": 1.63, "ωB97M-V on a cluster": 1.54}, {"member": "GeH₃SiH₃(g) + H* → SiH₃* + GeH₄(g)", "r²SCAN+rVV10": 1.97, "CCSD(T) on a cluster": 2.13, "HSE06-D3(BJ)": 1.96, "rev-vdW-DF2": 1.81, "RPBE": 1.94, "ωB97M-V on a cluster": 2.01}, {"member": "Si(SiH₃)₄(g) + H* → Si(SiH₃)₃* + SiH₄(g)", "note": "No path was found."}, {"member": "SiH₃CH₃(g) + H* → SiH₂CH₃* + H₂(g)", "note": "Its own record lists a doubt.", "r²SCAN+rVV10": 2.54, "CCSD(T) on a cluster": 2.75, "HSE06-D3(BJ)": 2.57, "rev-vdW-DF2": 2.4, "RPBE": 2.56, "ωB97M-V on a cluster": 2.7}, {"member": "Si₂Cl₆(g) + H* → SiCl₃* + SiHCl₃(g)", "note": "No path was found."}], "agreement": {"margin": 0.03, "all methods but CCSD(T) on a cluster and RPBE and ωB97M-V on a cluster": {"on_each_member's_sign": {"agree": 5, "disagree": 0}, "on_each_pair's_order": {"agree": 10, "disagree": 0}}, "all methods": {"on_each_member's_sign": {"agree": 5, "disagree": 0}, "on_each_pair's_order": {"agree": 8, "disagree": 2}}, "HSE06-D3(BJ) against r²SCAN+rVV10": {"on_each_member's_sign": {"agree": 5, "disagree": 0}, "on_each_pair's_order": {"agree": 10, "disagree": 0}, "mean_difference": 0.03, "mean_absolute_difference_as_percent_of_the_mean_size": 1.8, "mean_absolute_difference_in_changes_between_members_as_percent_of_their_mean_size": 5.7}, "rev-vdW-DF2 against r²SCAN+rVV10": {"on_each_member's_sign": {"agree": 5, "disagree": 0}, "on_each_pair's_order": {"agree": 10, "disagree": 0}, "mean_difference": -0.124, "mean_absolute_difference_as_percent_of_the_mean_size": 6.5, "mean_absolute_difference_in_changes_between_members_as_percent_of_their_mean_size": 12.8}, "CCSD(T) on a cluster against r²SCAN+rVV10": {"on_each_member's_sign": {"agree": 5, "disagree": 0}, "on_each_pair's_order": {"agree": 9, "disagree": 0, "too_close_to_tell": 1}, "mean_difference": 0.238, "mean_absolute_difference_as_percent_of_the_mean_size": 12.5, "mean_absolute_difference_in_changes_between_members_as_percent_of_their_mean_size": 18.8}, "RPBE against r²SCAN+rVV10": {"on_each_member's_sign": {"agree": 5, "disagree": 0}, "on_each_pair's_order": {"agree": 8, "disagree": 2}, "mean_difference": 0.232, "mean_absolute_difference_as_percent_of_the_mean_size": 12.8, "mean_absolute_difference_in_changes_between_members_as_percent_of_their_mean_size": 44.9}, "ωB97M-V on a cluster against r²SCAN+rVV10": {"on_each_member's_sign": {"agree": 5, "disagree": 0}, "on_each_pair's_order": {"agree": 8, "disagree": 1, "too_close_to_tell": 1}, "mean_difference": 0.194, "mean_absolute_difference_as_percent_of_the_mean_size": 10.2, "mean_absolute_difference_in_changes_between_members_as_percent_of_their_mean_size": 24.4}}}, {"quantity": "the saddle's energy from the gas, in eV", "methods_and_checks": [{"for": ["Ga(CH₃)₃(g) + H* → Ga(CH₃)₂* + CH₄(g)", "GeCl₄(g) + H* → GeCl₃* + HCl(g)", "GeH₃SiH₃(g) + H* → GeH₃* + SiH₄(g)", "GeH₃SiH₃(g) + H* → SiH₃* + GeH₄(g)", "SiH₃CH₃(g) + H* → SiH₂CH₃* + H₂(g)"], "about": "Plane-wave PAW DFT on slabs in VASP 6.6.1, with no zero-point terms. A learned potential proposed the structures, r²SCAN+rVV10 converged them, and any other method is a single point on those. This sort of step hasn't been checked against measurements. Where 17 of our saddles' energies from the gas were set against experiments, mostly for small molecules on silicon and metals, r²SCAN+rVV10 was off by 0.38 eV on average (70% of their mean size), and too low in 16. On the same structures the error was 0.30 eV (55%) in rev-vdW-DF2, 0.28 eV (51%) in RPBE. These checks, and any counts of repeated searches, are from calculations in our DFT code, another code. On our DFT code's structures for 81 cases, VASP's barriers and energies differed from that code's by a mean 0.016 eV in r²SCAN+rVV10 (1.4% of their mean size), by 0.009 eV or less in HSE06-D3(BJ) and RPBE (under 1%), and by 0.031 eV in rev-vdW-DF2 (3%). In the 38 quickest of 64 cases that were repeated whole, r²SCAN+rVV10's values differed by a median 0.013 eV (1%). But three of those searches ended with another path or site, and had values up to fourfold, or 1.5 eV, apart. RPBE has no dispersion term, so can put a state that dispersion binds, as it does a large adsorbed molecule, far too high. The methods' agreement is therefore also counted without it. A value “on a cluster” is a hybrid's on the slab, corrected to the named method on a cluster that is cut from it, and so isn't independent of that hybrid's."}, {"for": ["Si(SiH₃)₄(g) + H* → Si(SiH₃)₃* + SiH₄(g)", "Si₂Cl₆(g) + H* → SiCl₃* + SiHCl₃(g)"], "about": "Plane-wave PAW DFT on slabs in VASP 6.6.1, with no zero-point terms. A learned potential proposed the structures, r²SCAN+rVV10 converged them, and any other method is a single point on those. This sort of step hasn't been checked against measurements. Where 17 of our saddles' energies from the gas were set against experiments, mostly for small molecules on silicon and metals, r²SCAN+rVV10 was off by 0.38 eV on average (70% of their mean size), and too low in 16. On the same structures the error was 0.30 eV (55%) in rev-vdW-DF2, 0.28 eV (51%) in RPBE. These checks, and any counts of repeated searches, are from calculations in our DFT code, another code. On our DFT code's structures for 81 cases, VASP's barriers and energies differed from that code's by a mean 0.016 eV in r²SCAN+rVV10 (1.4% of their mean size), by 0.009 eV or less in HSE06-D3(BJ) and RPBE (under 1%), and by 0.031 eV in rev-vdW-DF2 (3%). In the 38 quickest of 64 cases that were repeated whole, r²SCAN+rVV10's values differed by a median 0.013 eV (1%). But three of those searches ended with another path or site, and had values up to fourfold, or 1.5 eV, apart. RPBE has no dispersion term, so can put a state that dispersion binds, as it does a large adsorbed molecule, far too high. The methods' agreement is therefore also counted without it."}], "members": [{"member": "Ga(CH₃)₃(g) + H* → Ga(CH₃)₂* + CH₄(g)", "r²SCAN+rVV10": 0.81, "CCSD(T) on a cluster": 1.06, "HSE06-D3(BJ)": 0.79, "rev-vdW-DF2": 0.8, "RPBE": 1.67, "ωB97M-V on a cluster": 1.12}, {"member": "GeCl₄(g) + H* → GeCl₃* + HCl(g)", "r²SCAN+rVV10": 2.02, "CCSD(T) on a cluster": 2.34, "HSE06-D3(BJ)": 1.92, "rev-vdW-DF2": 1.8, "RPBE": 2.9, "ωB97M-V on a cluster": 2.28}, {"member": "GeH₃SiH₃(g) + H* → GeH₃* + SiH₄(g)", "note": "Only a part of the step has a saddle."}, {"member": "GeH₃SiH₃(g) + H* → SiH₃* + GeH₄(g)", "r²SCAN+rVV10": 1.73, "CCSD(T) on a cluster": 1.8, "HSE06-D3(BJ)": 1.61, "rev-vdW-DF2": 1.55, "RPBE": 1.94, "ωB97M-V on a cluster": 1.69}, {"member": "Si(SiH₃)₄(g) + H* → Si(SiH₃)₃* + SiH₄(g)", "note": "No path was found."}, {"member": "SiH₃CH₃(g) + H* → SiH₂CH₃* + H₂(g)", "note": "Its own record lists a doubt.", "r²SCAN+rVV10": 2.34, "CCSD(T) on a cluster": 2.51, "HSE06-D3(BJ)": 2.3, "rev-vdW-DF2": 2.17, "RPBE": 2.56, "ωB97M-V on a cluster": 2.45}, {"member": "Si₂Cl₆(g) + H* → SiCl₃* + SiHCl₃(g)", "note": "No path was found."}], "agreement": {"margin": 0.03, "all methods but CCSD(T) on a cluster and RPBE and ωB97M-V on a cluster": {"on_each_member's_sign": {"agree": 4, "disagree": 0}, "on_each_pair's_order": {"agree": 6, "disagree": 0}}, "all methods": {"on_each_member's_sign": {"agree": 4, "disagree": 0}, "on_each_pair's_order": {"agree": 5, "disagree": 1}}, "HSE06-D3(BJ) against r²SCAN+rVV10": {"on_each_member's_sign": {"agree": 4, "disagree": 0}, "on_each_pair's_order": {"agree": 6, "disagree": 0}, "mean_difference": -0.07, "mean_absolute_difference_as_percent_of_the_mean_size": 4.1, "mean_absolute_difference_in_changes_between_members_as_percent_of_their_mean_size": 7.4}, "rev-vdW-DF2 against r²SCAN+rVV10": {"on_each_member's_sign": {"agree": 4, "disagree": 0}, "on_each_pair's_order": {"agree": 6, "disagree": 0}, "mean_difference": -0.145, "mean_absolute_difference_as_percent_of_the_mean_size": 8.4, "mean_absolute_difference_in_changes_between_members_as_percent_of_their_mean_size": 13.1}, "CCSD(T) on a cluster against r²SCAN+rVV10": {"on_each_member's_sign": {"agree": 4, "disagree": 0}, "on_each_pair's_order": {"agree": 6, "disagree": 0}, "mean_difference": 0.202, "mean_absolute_difference_as_percent_of_the_mean_size": 11.7, "mean_absolute_difference_in_changes_between_members_as_percent_of_their_mean_size": 17.0}, "RPBE against r²SCAN+rVV10": {"on_each_member's_sign": {"agree": 4, "disagree": 0}, "on_each_pair's_order": {"agree": 5, "disagree": 1}, "mean_difference": 0.542, "mean_absolute_difference_as_percent_of_the_mean_size": 31.4, "mean_absolute_difference_in_changes_between_members_as_percent_of_their_mean_size": 54.3}, "ωB97M-V on a cluster against r²SCAN+rVV10": {"on_each_member's_sign": {"agree": 4, "disagree": 0}, "on_each_pair's_order": {"agree": 6, "disagree": 0}, "mean_difference": 0.16, "mean_absolute_difference_as_percent_of_the_mean_size": 10.4, "mean_absolute_difference_in_changes_between_members_as_percent_of_their_mean_size": 24.6}}}, {"quantity": "the adsorption energy, in eV", "methods_and_checks": [{"for": ["Ga(CH₃)₃(g) + H* → Ga(CH₃)₂* + CH₄(g)", "GeCl₄(g) + H* → GeCl₃* + HCl(g)", "GeH₃SiH₃(g) + H* → GeH₃* + SiH₄(g)", "GeH₃SiH₃(g) + H* → SiH₃* + GeH₄(g)", "SiH₃CH₃(g) + H* → SiH₂CH₃* + H₂(g)"], "about": "Plane-wave PAW DFT on slabs in VASP 6.6.1, with no zero-point terms. A learned potential proposed the structures, r²SCAN+rVV10 converged them, and any other method is a single point on those. This sort of step hasn't been checked against measurements. Where 17 of our saddles' energies from the gas were set against experiments, mostly for small molecules on silicon and metals, r²SCAN+rVV10 was off by 0.38 eV on average (70% of their mean size), and too low in 16. On the same structures the error was 0.30 eV (55%) in rev-vdW-DF2, 0.28 eV (51%) in RPBE. These checks, and any counts of repeated searches, are from calculations in our DFT code, another code. On our DFT code's structures for 81 cases, VASP's barriers and energies differed from that code's by a mean 0.016 eV in r²SCAN+rVV10 (1.4% of their mean size), by 0.009 eV or less in HSE06-D3(BJ) and RPBE (under 1%), and by 0.031 eV in rev-vdW-DF2 (3%). In the 38 quickest of 64 cases that were repeated whole, r²SCAN+rVV10's values differed by a median 0.013 eV (1%). But three of those searches ended with another path or site, and had values up to fourfold, or 1.5 eV, apart. RPBE has no dispersion term, so can put a state that dispersion binds, as it does a large adsorbed molecule, far too high. The methods' agreement is therefore also counted without it. A value “on a cluster” is a hybrid's on the slab, corrected to the named method on a cluster that is cut from it, and so isn't independent of that hybrid's."}, {"for": ["Si(SiH₃)₄(g) + H* → Si(SiH₃)₃* + SiH₄(g)", "Si₂Cl₆(g) + H* → SiCl₃* + SiHCl₃(g)"], "about": "Plane-wave PAW DFT on slabs in VASP 6.6.1, with no zero-point terms. A learned potential proposed the structures, r²SCAN+rVV10 converged them, and any other method is a single point on those. This sort of step hasn't been checked against measurements. Where 17 of our saddles' energies from the gas were set against experiments, mostly for small molecules on silicon and metals, r²SCAN+rVV10 was off by 0.38 eV on average (70% of their mean size), and too low in 16. On the same structures the error was 0.30 eV (55%) in rev-vdW-DF2, 0.28 eV (51%) in RPBE. These checks, and any counts of repeated searches, are from calculations in our DFT code, another code. On our DFT code's structures for 81 cases, VASP's barriers and energies differed from that code's by a mean 0.016 eV in r²SCAN+rVV10 (1.4% of their mean size), by 0.009 eV or less in HSE06-D3(BJ) and RPBE (under 1%), and by 0.031 eV in rev-vdW-DF2 (3%). In the 38 quickest of 64 cases that were repeated whole, r²SCAN+rVV10's values differed by a median 0.013 eV (1%). But three of those searches ended with another path or site, and had values up to fourfold, or 1.5 eV, apart. RPBE has no dispersion term, so can put a state that dispersion binds, as it does a large adsorbed molecule, far too high. The methods' agreement is therefore also counted without it."}], "members": [{"member": "Ga(CH₃)₃(g) + H* → Ga(CH₃)₂* + CH₄(g)", "r²SCAN+rVV10": -0.42, "CCSD(T) on a cluster": -0.47, "HSE06-D3(BJ)": -0.5, "rev-vdW-DF2": -0.41, "RPBE": 0.24, "ωB97M-V on a cluster": -0.46}, {"member": "GeCl₄(g) + H* → GeCl₃* + HCl(g)", "r²SCAN+rVV10": -0.33, "CCSD(T) on a cluster": -0.4, "HSE06-D3(BJ)": -0.44, "rev-vdW-DF2": -0.34, "RPBE": 0.18, "ωB97M-V on a cluster": -0.41}, {"member": "GeH₃SiH₃(g) + H* → GeH₃* + SiH₄(g)", "note": "Its own record lists a doubt.", "r²SCAN+rVV10": -0.23, "CCSD(T) on a cluster": -0.31, "HSE06-D3(BJ)": -0.34, "rev-vdW-DF2": -0.26, "RPBE": 0.12, "ωB97M-V on a cluster": -0.31}, {"member": "GeH₃SiH₃(g) + H* → SiH₃* + GeH₄(g)", "r²SCAN+rVV10": -0.24, "CCSD(T) on a cluster": -0.32, "HSE06-D3(BJ)": -0.35, "rev-vdW-DF2": -0.26, "RPBE": 0.14, "ωB97M-V on a cluster": -0.32}, {"member": "Si(SiH₃)₄(g) + H* → Si(SiH₃)₃* + SiH₄(g)", "r²SCAN+rVV10": -0.35, "HSE06-D3(BJ)": -0.53, "rev-vdW-DF2": -0.41, "RPBE": 0.22}, {"member": "SiH₃CH₃(g) + H* → SiH₂CH₃* + H₂(g)", "note": "Its own record lists a doubt.", "r²SCAN+rVV10": -0.2, "CCSD(T) on a cluster": -0.24, "HSE06-D3(BJ)": -0.27, "rev-vdW-DF2": -0.23, "RPBE": 0.1, "ωB97M-V on a cluster": -0.25}, {"member": "Si₂Cl₆(g) + H* → SiCl₃* + SiHCl₃(g)", "r²SCAN+rVV10": -0.4, "HSE06-D3(BJ)": -0.56, "rev-vdW-DF2": -0.43, "RPBE": 0.33}], "agreement": {"margin": 0.03, "all methods but CCSD(T) on a cluster and RPBE and ωB97M-V on a cluster": {"on_each_member's_sign": {"agree": 7, "disagree": 0}, "on_each_pair's_order": {"agree": 14, "disagree": 0, "too_close_to_tell": 7}}, "all methods": {"on_each_member's_sign": {"agree": 0, "disagree": 7}, "on_each_pair's_order": {"agree": 0, "disagree": 18, "too_close_to_tell": 3}}, "HSE06-D3(BJ) against r²SCAN+rVV10": {"on_each_member's_sign": {"agree": 7, "disagree": 0}, "on_each_pair's_order": {"agree": 15, "disagree": 0, "too_close_to_tell": 6}, "mean_difference": -0.117, "mean_absolute_difference_as_percent_of_the_mean_size": 37.8, "mean_absolute_difference_in_changes_between_members_as_percent_of_their_mean_size": 44.1}, "rev-vdW-DF2 against r²SCAN+rVV10": {"on_each_member's_sign": {"agree": 7, "disagree": 0}, "on_each_pair's_order": {"agree": 14, "disagree": 0, "too_close_to_tell": 7}, "mean_difference": -0.0243, "mean_absolute_difference_as_percent_of_the_mean_size": 8.8, "mean_absolute_difference_in_changes_between_members_as_percent_of_their_mean_size": 23.4}, "RPBE against r²SCAN+rVV10": {"on_each_member's_sign": {"agree": 0, "disagree": 7}, "on_each_pair's_order": {"agree": 0, "disagree": 16, "too_close_to_tell": 5}, "mean_difference": 0.5, "mean_absolute_difference_as_percent_of_the_mean_size": 161.3, "mean_absolute_difference_in_changes_between_members_as_percent_of_their_mean_size": 189.2}, "CCSD(T) on a cluster against r²SCAN+rVV10": {"on_each_member's_sign": {"agree": 5, "disagree": 0}, "on_each_pair's_order": {"agree": 8, "disagree": 0, "too_close_to_tell": 2}, "mean_difference": -0.064, "mean_absolute_difference_as_percent_of_the_mean_size": 22.5, "mean_absolute_difference_in_changes_between_members_as_percent_of_their_mean_size": 20.4}, "ωB97M-V on a cluster against r²SCAN+rVV10": {"on_each_member's_sign": {"agree": 5, "disagree": 0}, "on_each_pair's_order": {"agree": 8, "disagree": 0, "too_close_to_tell": 2}, "mean_difference": -0.066, "mean_absolute_difference_as_percent_of_the_mean_size": 23.2, "mean_absolute_difference_in_changes_between_members_as_percent_of_their_mean_size": 20.4}}}, {"quantity": "the reaction energy, in eV", "methods_and_checks": [{"for": ["Ga(CH₃)₃(g) + H* → Ga(CH₃)₂* + CH₄(g)", "GeCl₄(g) + H* → GeCl₃* + HCl(g)", "GeH₃SiH₃(g) + H* → GeH₃* + SiH₄(g)", "GeH₃SiH₃(g) + H* → SiH₃* + GeH₄(g)", "SiH₃CH₃(g) + H* → SiH₂CH₃* + H₂(g)"], "about": "Plane-wave PAW DFT on slabs in VASP 6.6.1, with no zero-point terms. A learned potential proposed the structures, r²SCAN+rVV10 converged them, and any other method is a single point on those. This sort of step hasn't been checked against measurements. Where 17 of our saddles' energies from the gas were set against experiments, mostly for small molecules on silicon and metals, r²SCAN+rVV10 was off by 0.38 eV on average (70% of their mean size), and too low in 16. On the same structures the error was 0.30 eV (55%) in rev-vdW-DF2, 0.28 eV (51%) in RPBE. These checks, and any counts of repeated searches, are from calculations in our DFT code, another code. On our DFT code's structures for 81 cases, VASP's barriers and energies differed from that code's by a mean 0.016 eV in r²SCAN+rVV10 (1.4% of their mean size), by 0.009 eV or less in HSE06-D3(BJ) and RPBE (under 1%), and by 0.031 eV in rev-vdW-DF2 (3%). In the 38 quickest of 64 cases that were repeated whole, r²SCAN+rVV10's values differed by a median 0.013 eV (1%). But three of those searches ended with another path or site, and had values up to fourfold, or 1.5 eV, apart. RPBE has no dispersion term, so can put a state that dispersion binds, as it does a large adsorbed molecule, far too high. The methods' agreement is therefore also counted without it. A value “on a cluster” is a hybrid's on the slab, corrected to the named method on a cluster that is cut from it, and so isn't independent of that hybrid's."}, {"for": ["Si(SiH₃)₄(g) + H* → Si(SiH₃)₃* + SiH₄(g)", "Si₂Cl₆(g) + H* → SiCl₃* + SiHCl₃(g)"], "about": "Plane-wave PAW DFT on slabs in VASP 6.6.1, with no zero-point terms. A learned potential proposed the structures, r²SCAN+rVV10 converged them, and any other method is a single point on those. This sort of step hasn't been checked against measurements. Where 17 of our saddles' energies from the gas were set against experiments, mostly for small molecules on silicon and metals, r²SCAN+rVV10 was off by 0.38 eV on average (70% of their mean size), and too low in 16. On the same structures the error was 0.30 eV (55%) in rev-vdW-DF2, 0.28 eV (51%) in RPBE. These checks, and any counts of repeated searches, are from calculations in our DFT code, another code. On our DFT code's structures for 81 cases, VASP's barriers and energies differed from that code's by a mean 0.016 eV in r²SCAN+rVV10 (1.4% of their mean size), by 0.009 eV or less in HSE06-D3(BJ) and RPBE (under 1%), and by 0.031 eV in rev-vdW-DF2 (3%). In the 38 quickest of 64 cases that were repeated whole, r²SCAN+rVV10's values differed by a median 0.013 eV (1%). But three of those searches ended with another path or site, and had values up to fourfold, or 1.5 eV, apart. RPBE has no dispersion term, so can put a state that dispersion binds, as it does a large adsorbed molecule, far too high. The methods' agreement is therefore also counted without it."}], "members": [{"member": "Ga(CH₃)₃(g) + H* → Ga(CH₃)₂* + CH₄(g)", "r²SCAN+rVV10": -0.86, "CCSD(T) on a cluster": -0.85, "HSE06-D3(BJ)": -0.96, "rev-vdW-DF2": -0.84, "RPBE": -0.45, "ωB97M-V on a cluster": -0.82}, {"member": "GeCl₄(g) + H* → GeCl₃* + HCl(g)", "r²SCAN+rVV10": 0.05, "CCSD(T) on a cluster": -0.08, "HSE06-D3(BJ)": -0.2, "rev-vdW-DF2": -0.07, "RPBE": 0.49, "ωB97M-V on a cluster": -0.07}, {"member": "GeH₃SiH₃(g) + H* → GeH₃* + SiH₄(g)", "note": "Its own record lists a doubt.", "r²SCAN+rVV10": -0.2, "CCSD(T) on a cluster": -0.31, "HSE06-D3(BJ)": -0.31, "rev-vdW-DF2": -0.22, "RPBE": 0.1, "ωB97M-V on a cluster": -0.3}, {"member": "GeH₃SiH₃(g) + H* → SiH₃* + GeH₄(g)", "r²SCAN+rVV10": -0.05, "CCSD(T) on a cluster": -0.14, "HSE06-D3(BJ)": -0.18, "rev-vdW-DF2": -0.1, "RPBE": 0.21, "ωB97M-V on a cluster": -0.11}, {"member": "Si(SiH₃)₄(g) + H* → Si(SiH₃)₃* + SiH₄(g)", "r²SCAN+rVV10": -0.29, "HSE06-D3(BJ)": -0.52, "rev-vdW-DF2": -0.38, "RPBE": 0.52}, {"member": "SiH₃CH₃(g) + H* → SiH₂CH₃* + H₂(g)", "note": "Its own record lists a doubt.", "r²SCAN+rVV10": -0.12, "HSE06-D3(BJ)": -0.24, "rev-vdW-DF2": -0.19, "RPBE": 0.26}, {"member": "Si₂Cl₆(g) + H* → SiCl₃* + SiHCl₃(g)", "r²SCAN+rVV10": -0.18, "HSE06-D3(BJ)": -0.34, "rev-vdW-DF2": -0.22, "RPBE": 0.26}], "agreement": {"margin": 0.03, "all methods but CCSD(T) on a cluster and RPBE and ωB97M-V on a cluster": {"on_each_member's_sign": {"agree": 6, "disagree": 1}, "on_each_pair's_order": {"agree": 17, "disagree": 0, "too_close_to_tell": 4}}, "all methods": {"on_each_member's_sign": {"agree": 1, "disagree": 6}, "on_each_pair's_order": {"agree": 10, "disagree": 6, "too_close_to_tell": 5}}, "HSE06-D3(BJ) against r²SCAN+rVV10": {"on_each_member's_sign": {"agree": 6, "disagree": 1}, "on_each_pair's_order": {"agree": 19, "disagree": 0, "too_close_to_tell": 2}, "mean_difference": -0.157, "mean_absolute_difference_as_percent_of_the_mean_size": 62.9, "mean_absolute_difference_in_changes_between_members_as_percent_of_their_mean_size": 22.2}, "rev-vdW-DF2 against r²SCAN+rVV10": {"on_each_member's_sign": {"agree": 6, "disagree": 1}, "on_each_pair's_order": {"agree": 17, "disagree": 0, "too_close_to_tell": 4}, "mean_difference": -0.0529, "mean_absolute_difference_as_percent_of_the_mean_size": 23.4, "mean_absolute_difference_in_changes_between_members_as_percent_of_their_mean_size": 17.9}, "RPBE against r²SCAN+rVV10": {"on_each_member's_sign": {"agree": 2, "disagree": 5}, "on_each_pair's_order": {"agree": 12, "disagree": 6, "too_close_to_tell": 3}, "mean_difference": 0.434, "mean_absolute_difference_as_percent_of_the_mean_size": 173.7, "mean_absolute_difference_in_changes_between_members_as_percent_of_their_mean_size": 60.5}, "CCSD(T) on a cluster against r²SCAN+rVV10": {"on_each_member's_sign": {"agree": 3, "disagree": 1}, "on_each_pair's_order": {"agree": 6, "disagree": 0}, "mean_difference": -0.08, "mean_absolute_difference_as_percent_of_the_mean_size": 29.3, "mean_absolute_difference_in_changes_between_members_as_percent_of_their_mean_size": 15.3}, "ωB97M-V on a cluster against r²SCAN+rVV10": {"on_each_member's_sign": {"agree": 3, "disagree": 1}, "on_each_pair's_order": {"agree": 6, "disagree": 0}, "mean_difference": -0.06, "mean_absolute_difference_as_percent_of_the_mean_size": 27.6, "mean_absolute_difference_in_changes_between_members_as_percent_of_their_mean_size": 18.1}}}]}